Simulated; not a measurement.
{"formula": "Ni6SbTe2", "space_group": "I4mm", "property": "plasma frequency and Fermi velocity", "method": {"name": "r²SCAN", "program": "The DFT code and BoltzTraP2 26.3.1", "known_error": "In our tests on 28 metals, its plasma frequencies missed the measured ones by 13% in the median and were mostly too high, most of all in the magnets Fe and FeSn, at 1.7 and 2.6 times the measured."}, "notes": ["BoltzTraP2 interpolated the bands from 157 irreducible k-points. The sums over the Fermi surface are at 300 K, without spin–orbit coupling. The plasma frequency is Drude's, unscreened. All electrons are taken to have one mean free path λ, which isn't calculated. Correlations that make electrons heavier are left out."], "structure": {"cell": {"a": 3.795, "c": 18.933}, "sites": [["Ni", "2a", 0, 0, 0], ["Ni", "2a", 0, 0, 0.3085], ["Ni", "4b", 0, 0.5, 0.0922], ["Ni", "4b", 0, 0.5, 0.4063], ["Sb", "2a", 0, 0, 0.4986], ["Te", "2a", 0, 0, 0.1762], ["Te", "2a", 0, 0, 0.8164]], "relaxed_in": "r²SCAN", "starting_structure": "a calculated one from the Materials Project"}, "values": {"plasma_frequency_eV": 3.71, "rms_fermi_velocity_1e5_m_per_s": 3.62, "resistivity_times_mean_free_path_1e-16_ohm_m2": 13.5, "lowest_plasma_frequency_eV": 1.68, "highest_plasma_frequency_eV": 4.39, "resistivity_times_mean_free_path_along_best_axis_1e-16_ohm_m2": 9.73, "resistivity_times_mean_free_path_along_worst_axis_1e-16_ohm_m2": 57.9}, "ground_state": {"method": "r²SCAN", "program": "dft", "energy_above_hull_meV_per_atom": 36, "magnetic_order": "none"}, "notes_on_the_results": {"notes": ["The plasma frequency is 4.39 eV in the ab plane and 1.68 along c, with a root mean square of 3.71. On their own k-mesh, these sums have 0.61 states per eV and atom at the Fermi level.", "The resistivity times λ is 9.73 × 10⁻¹⁶ Ω m² in the ab plane and 57.9 along c, with a harmonic mean of 13.5."]}, "run_times": {"this_property": ["r²SCAN single point with band energies (9 atoms, 512 k-points, bands at 65 k-points): 30 s on 4 vCPUs (AMD EPYC).", "r²SCAN single point with band energies, 2 runs (9 atoms, 512 k-points): 14 s (bands at 157 k-points) and 27 s (bands at 320 k-points) on 16 vCPUs (AMD EPYC).", "BoltzTraP2, band interpolation and Boltzmann transport, 2 runs (9 atoms, 7 bands): 4 s (65 irreducible k-points) and 4 s (157 irreducible k-points) on 4 vCPUs (Intel Xeon).", "Together these used 13 vCPU-minutes."]}}